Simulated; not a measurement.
{"film": "amorphous In–Zn oxide (In:Zn = 1:1)", "defect": "an oxygen vacancy", "method": "Plane-wave PAW DFT in VASP 6.6.1, with the potentials In_d, Ga_d_GW, Zn, O and H, at 450 eV, in a periodic amorphous cell of about 72 metal atoms, made self-consistent at the one k-point (¼, ¼, ¼). Each run begins with a rough one in PBEsol, which in a charged cell gives a BRMIX warning, as it starts from neutral atoms. Every run is a single point at a structure that r²SCAN relaxed in our DFT code, in a cell that a learned potential had quenched. A defect's structure is a minimum from a search about one site. It needn't be the lowest there, nor its charge the stable one. The cell has one defect for about 100 O, and a uniform background cancels any charge. Its O are matched to the perfect film's by the least movement, which also names any vacant site, and a distance from the defect is from the nearest of that site and its H. The O K edge is the absorption of X-rays by one O's 1s electron, in the dipole approximation, as the mean of three polarisations. The cell is made self-consistent, without spin, with a whole 1s electron or half of one taken from that O and from the cell, in the meta-GGA r²SCAN or LAK. With that density held, the empty levels are found at four special k-points. A line's energy is its level, plus the cost in total energy of the whole hole in the same functional, plus one constant for each method, which puts crystalline ZnO's highest peak at 537.6 eV, the median of seven published spectra, which span 1.1 eV. Lines are Gaussians, 1 eV wide at half height, and there are no vibrations or excitations of a second electron. Everything is for 528 to 548 eV. The edge is where the cross-section first reaches 0.25 Mb, the mean energy is weighted by it, and a peak is a maximum that stands out by 3% of the highest. An initial-state shift is the depth of r²SCAN's 1s level with no hole, less the mean in the perfect cell. For that, the levels of the half of the atoms that lie furthest from the defect are aligned with the perfect cell's. The O is the hydroxyl's, or at a vacancy the one within 4 Å whose level the vacancy changes most, up or down. It's compared with the O at the same site of the perfect film. A film's spectrum would be the mean over all its O. The initial-state shifts aren't corrected for the charged defect's periodic images or background. In, Ga and Zn count as bonded to O within 2.65, 2.35 and 2.5 Å, and to H within 2.45, 2.2 and 2.25, and H to O within 1.3.", "film's_making": "The film is modelled by 7 cubic, periodic and stoichiometric cells of 162 atoms, with no surface and no hydrogen of their own. A learned potential cooled each from a melt, at 10 K/ps from 1,900 to 700 K, at no pressure. 5 more of this film's cells were dropped for beginning to crystallise. r²SCAN relaxed the cells to zero pressure, though a cube keeps a shear stress of about 1 GPa, and aged them: it put a vacancy (neutral, and +2) or a proton at each O, or a hydride beside each metal atom, relaxed, undid that and relaxed again, and kept any form that was over 0.04 eV lower with no O–O or metal–metal bond. A wider search can still find lower ones. A sputtered or ALD film isn't made so, and its structure may differ.", "known_errors": "At three sites in r²SCAN with a whole hole, a 3×3×3 mesh in place of the four k-points changed the cross-section by 1% on average, and moved the edge and peaks by at most 0.1 eV, though a faint peak can come or go. No larger cell was tried, and no second code has repeated a spectrum.", "lab_check": "Six measured peaks of crystalline β-Ga₂O₃, In₂O₃ and Mg(OH)₂ were compared with our nearest ones. On the scale that we had fixed beforehand, from the highest peaks of ZnO and MgO, r²SCAN's with a whole hole were 1.0 eV off on average, or 30% of the peaks' spacing, which misses our bar of 15%. That matched different peaks of MgO, so after seeing the spectra we set the scale here on ZnO alone. On it the miss is 0.5 eV (15%) with a whole hole in either functional, which is no fresh test. Half a hole does as well on the oxides, but gives no separate first peak in the hydroxide. The heights weren't checked, and we found no measured spectrum of a film like these or of a defect.", "series": "O K edges: oxygen vacancies in amorphous In–Zn oxide (In:Zn = 1:1)", "cell": {"name": "cell 2, site 135", "atoms_with_no_defect": "In36 Zn36 O90", "side_Å": 12.77, "film's_density_g/cm³": 6.32}, "charge": "+2", "metals_about_the_vacant_site_in_the_perfect_film": "In3Zn", "atoms_within_4_Å_of_the_defect_or_described_below,_by_their_numbers_in_this_cell,_xyz_in_Å": "the vacant site: 0.00 0.00 0.00; O 139: -0.26 -1.47 -0.41; Zn 47: 0.73 -0.49 -1.92; In 4: -2.10 -0.59 0.03; O 96: -1.46 1.14 1.48; In 32: 0.08 2.39 0.83; In 6: 1.42 -2.25 0.54; O 140: -0.86 0.87 -2.57; O 127: 1.74 1.50 1.92; O 130: 2.37 -1.72 -1.20; O 132: 1.53 -1.69 2.46; O 102: 2.04 0.78 -2.56; O 126: 1.41 3.02 -0.59; Zn 59: -2.09 2.08 -1.72; O 74: -2.51 -1.44 1.86; O 149: -2.45 -1.55 -1.90; O 111: -3.27 1.03 -0.56; In 8: 1.38 0.12 3.54; O 95: -1.75 3.38 -0.19; In 34: -1.17 -3.19 -1.74; O 81: 0.13 -1.93 -3.30; Zn 39: 2.94 2.17 -1.49", "O": "atom 96", "is": "the most changed O within 4 Å", "neighbours_(and_how_many_O_each_metal_has)": "In at 2.09 Å (5 O), In at 2.19 Å (6 O), In at 2.28 Å (6 O), In at 2.34 Å (5 O)", "from_the_defect_Å": 2.37, "in_the_perfect_film": "In at 2.12 Å (6 O), In at 2.13 Å (6 O), In at 2.15 Å (6 O), In at 2.57 Å (5 O)", "moved_from_there_Å": 0.85, "initial-state_shift_in_r²SCAN_eV": 0.26, "of_which_the_change_from_the_perfect_film_eV": 0.7, "absorption_in_the_perfect_film": {"cross-section_in_Mb_at_every_0.5_eV_from_528_eV": {"r²SCAN, whole hole": "0.00 0.00 0.00 0.00 0.01 0.05 0.14 0.27 0.45 0.66 0.86 0.93 0.80 0.58 0.49 0.50 0.53 0.61 0.73 0.86 0.95 0.96 0.90 0.82 0.71 0.59 0.49 0.40 0.36 0.32 0.31 0.30 0.29 0.28 0.24 0.22 0.24 0.27 0.26 0.25 0.27", "r²SCAN, half a hole": "0.00 0.00 0.00 0.02 0.05 0.12 0.21 0.33 0.49 0.69 0.89 0.96 0.82 0.65 0.56 0.54 0.57 0.65 0.80 0.96 1.06 1.10 1.12 1.08 0.99 0.85 0.66 0.56 0.49 0.42 0.39 0.37 0.35 0.30 0.26 0.27 0.30 0.30 0.28 0.29 0.31", "LAK, whole hole": "0.00 0.00 0.00 0.00 0.02 0.06 0.15 0.27 0.43 0.63 0.83 0.91 0.77 0.58 0.50 0.49 0.51 0.59 0.70 0.83 0.91 0.92 0.88 0.80 0.69 0.58 0.48 0.39 0.35 0.32 0.30 0.30 0.29 0.28 0.24 0.22 0.24 0.27 0.26 0.25 0.27"}, "peaks_in_eV_(and_Mb)": {"r²SCAN, whole hole": "533.4 (0.94), 538.3 (0.97)", "r²SCAN, half a hole": "533.4 (0.97), 539.0 (1.12)", "LAK, whole hole": "533.4 (0.92), 538.3 (0.93)"}, "edge_eV": {"r²SCAN, whole hole": 531.43, "r²SCAN, half a hole": 531.19, "LAK, whole hole": 531.42}, "mean_energy_eV": {"r²SCAN, whole hole": 538.14, "r²SCAN, half a hole": 538.3, "LAK, whole hole": 538.16}}, "absorption_with_the_defect": {"cross-section_in_Mb_at_every_0.5_eV_from_528_eV": {"r²SCAN, whole hole": "0.00 0.00 0.00 0.00 0.01 0.06 0.17 0.35 0.54 0.74 0.96 1.10 0.97 0.70 0.53 0.53 0.53 0.53 0.61 0.71 0.72 0.67 0.68 0.66 0.56 0.51 0.47 0.45 0.43 0.39 0.35 0.32 0.32 0.36 0.38 0.38 0.36 0.31 0.26 0.26 0.27", "r²SCAN, half a hole": "0.00 0.00 0.00 0.01 0.04 0.11 0.24 0.39 0.56 0.74 1.02 1.22 1.08 0.80 0.70 0.66 0.60 0.63 0.74 0.82 0.81 0.82 0.86 0.82 0.73 0.66 0.61 0.57 0.53 0.47 0.41 0.38 0.42 0.44 0.46 0.44 0.39 0.32 0.30 0.30 0.30", "LAK, whole hole": "0.00 0.00 0.00 0.00 0.02 0.08 0.21 0.37 0.53 0.70 0.91 1.07 0.96 0.71 0.54 0.54 0.52 0.51 0.58 0.66 0.67 0.61 0.63 0.63 0.55 0.49 0.46 0.44 0.43 0.40 0.36 0.33 0.33 0.36 0.38 0.37 0.35 0.31 0.26 0.25 0.27"}, "peaks_in_eV_(and_Mb)": {"r²SCAN, whole hole": "533.5 (1.10), 537.8 (0.73), 545.0 (0.38)", "r²SCAN, half a hole": "533.5 (1.22), 539.0 (0.86), 545.1 (0.46)", "LAK, whole hole": "533.5 (1.07), 537.8 (0.68), 539.2 (0.65), 544.9 (0.38)"}, "edge_eV": {"r²SCAN, whole hole": 531.23, "r²SCAN, half a hole": 531.04, "LAK, whole hole": 531.14}, "mean_energy_eV": {"r²SCAN, whole hole": 538.16, "r²SCAN, half a hole": 538.24, "LAK, whole hole": 538.15}}, "change_from_the_perfect_film_eV": {"edge": {"r²SCAN, whole hole": -0.2, "r²SCAN, half a hole": -0.15, "LAK, whole hole": -0.28}, "mean energy": {"r²SCAN, whole hole": 0.02, "r²SCAN, half a hole": -0.06, "LAK, whole hole": -0.01}}, "run_times": ["r²SCAN ground state, with core levels and field gradients, in VASP, 2 runs (161 to 162 atoms): 742 to 1,083 s each on 16 vCPUs (AMD EPYC, Intel Xeon).", "r²SCAN single point with a core hole, and its absorption at that density, in VASP, 2 runs (161 to 162 atoms): 1,641 to 1,647 s each on 16 vCPUs (AMD EPYC, Intel Xeon).", "r²SCAN single point with half a core hole, and its absorption at that density, in VASP, 2 runs (161 to 162 atoms): 1,575 to 1,895 s each on 16 vCPUs (Intel Xeon).", "LAK single point with a core hole, and its absorption at that density, in VASP, 2 runs (161 to 162 atoms): 1,676 to 1,905 s each on 16 vCPUs (Intel Xeon).", "LAK ground state, with core levels and field gradients, in VASP, 2 runs (161 to 162 atoms): 742 to 898 s each on 16 vCPUs (AMD EPYC, Intel Xeon)."]}